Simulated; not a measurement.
{"formula": "Li3Tl3CaI8", "space_group": "R-3m", "property": "orbital make-up of the electronic states", "method": {"name": "r²SCAN+rVV10, with Löwdin's projections of the states", "program": "our DFT code", "known_error": "In our tests on 61 crystals, our DFT code and VASP agreed within 0.05 eV on a centre and 1 point on a share nine times in ten, but another choice of orbitals often changes a share by 10 to 60% of itself, and typically moves a centre by 0.1 eV, or by 0.3 for an early metal's d and 0.7 for a metal's p."}, "notes": ["Our DFT code projects the states on free atoms' orbitals, made orthogonal by Löwdin's method, and our own script averages over energy, so counts and shares are approximate.", "A shell's centre is the mean energy of the middle 80% of its filled states, over all its element's atoms, and its marks are the means around their 10% and 90% points. Its count includes its share of the bonds, so a formally empty shell has one too.", "Energies are from the valence-band top, and states are counted down to −17 eV. A shell may have gaps between its marks, so its centre is a mean and needn't be a level. Weight in a distant band can pull a mark far out, and the centre too.", "The shares of the highest filled and the lowest empty state are means over any states that are degenerate with them. Those within 0.3 eV can differ, since a flatter band nearby can outweigh that state.", "The rest of the states lies in shells that aren't named, such as most elements' outer s, or in no orbital, as between the atoms. Most metals' empty p shells aren't projected on, so their neighbours' counts and shares take in part of that weight.", "The empty d shell of Ca is projected on for the shares, and not for the counts.", "The d shell of Ca is wide enough to take in part of the neighbours' states, so its weight in the filled states can be too high.", "These states are calculated without spin–orbit coupling, which would split I 5p and Tl 6p.", "The remaining notes are on the crystal's structure and ground state.", "Without spin–orbit coupling, the gap in r²SCAN+rVV10 of a halide of Tl or Pb is typically about 10% too narrow.", "With spin–orbit coupling a gap in r²SCAN+rVV10 is usually too narrow, so it needn't be nearer the real one than the gap without."], "values": {"filled_shells": {"Tl 6s": {"electrons_per_atom": 2.0, "centre_eV": -4.31, "lower_mark_eV": -5.3, "upper_mark_eV": -0.7}, "Tl 6p": {"electrons_per_atom": 1.0, "centre_eV": null, "lower_mark_eV": null, "upper_mark_eV": -1.4}, "I 5p": {"electrons_per_atom": 5.5, "centre_eV": -1.86, "lower_mark_eV": -3.2, "upper_mark_eV": -0.9}}, "shares_within_0.3_eV_of_the_valence_band_top_percent": {"I 5p": 76, "Tl 6s": 22, "Tl 6p": 1, "the rest": 1}, "shares_within_0.3_eV_of_the_conduction_band_bottom_percent": {"Tl 6p": 71, "I 5p": 15, "the rest": 14}, "shares_of_the_highest_filled_state_percent": {"I 5p": 77, "Tl 6s": 22, "the rest": 1}, "shares_of_the_lowest_empty_state_percent": {"Tl 6p": 72, "I 5p": 14, "the rest": 13}}, "structure": {"cell": {"a": 8.807, "c": 23.994}, "sites": [["Li", "9d", 0.5, 0, 0.5], ["Tl", "9e", 0.5, 0, 0], ["Ca", "3b", 0, 0, 0.5], ["I", "6c", 0, 0, 0.2349], ["I", "18h", 0.1613, 0.8387, 0.0955]], "relaxed_in": "r²SCAN+rVV10", "starting_structure": "a calculated one from the Alexandria database"}, "ground_state": {"method": "r²SCAN+rVV10", "program": "our DFT code", "energy_above_hull_meV_per_atom": 29, "magnetic_order": "none"}, "notes_on_the_results": {"notes": ["Part of Tl 6p lies far down, among the s bands, which pull its lower mark down to −12.1 eV, and can pull its centre too, which comes out at −3.91 eV, so neither is given as a value."]}, "run_times": {"this_property": ["Our DFT code, r²SCAN+rVV10 single point with density of states, 2 runs (15 atoms, 4×4×4 k-mesh, 8×8×8 k-mesh for the density of states): 37 to 54 s each on 16 vCPUs (Intel Xeon).", "Of these, the runs added for the analysis of the shells (methods run: r²SCAN+rVV10) used 14 vCPU-minutes.", "Of these, the runs added for the analysis of the band edges (methods run: r²SCAN+rVV10) used 9.9 vCPU-minutes.", "A calculation may also rest on runs that weren't added for it."]}}